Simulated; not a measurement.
{"formula": "Sr2AgAs", "space_group": "Amm2", "property": "relaxed structure and formation energy", "method": {"name": "r²SCAN+rVV10", "program": "dft"}, "notes": ["A learned potential took the relaxation's first steps, and DFT finished it. No distortion of lower symmetry was looked for, except any that an order of spins or orbitals brings, so the crystal may be unstable against one.", "The hull is built from a list of measured and predicted phases of these elements, in the same method. Most of those were relaxed by a learned potential and then loosely by DFT, which in a few left the potential's cell as it was.", "In our tests the cohesive energies of 22 transition metals missed by 0.4 eV per atom on average, and a compound carries its elements' errors in proportion.", "A label such as Sr1 counts that element's sites, in the structure's order.", "The formation energy is relative to fcc Sr (ferromagnetic in r²SCAN+rVV10, unlike the real metal; the moments lower that metal by about 8 meV per Sr atom), fcc Ag and grey As."], "caution": "Some of these results are doubtful; see the notes after them.", "values": {"formation_energy_eV_per_atom": -0.835, "energy_above_hull_meV_per_atom": 111, "cohesive_energy_eV_per_atom": 3.36, "band_gap_eV": 0.0, "states_at_fermi_level_per_eV_per_atom": 0.08, "unenhanced_sommerfeld_coefficient_mJ_per_K2_per_mol_of_atoms": 0.19, "density_g_per_cm3": 5.13, "volume_Å3_per_atom": 28.99, "magnetic_order": "none", "dimensions_of_bonding": 3, "is_polar": true, "nearest_neighbours_Å": {"Ag–As": 2.9, "Sr–As": 3.22, "Sr–Ag": 3.24}, "neighbours": {"Sr1": "4 As at 3.22 Å, 3 Ag (2 at 3.27 and 1 at 3.40 Å) and 6 Sr (2 at 3.94 and 4 at 4.11 Å)", "Sr2": "4 Ag at 3.24 Å, 3 As (1 at 3.29 and 2 at 3.35 Å) and 6 Sr (2 at 3.94 and 4 at 4.11 Å)", "Ag": "2 As at 2.90 Å (104° apart) and 7 Sr (4 at 3.24, 2 at 3.27 and 1 at 3.40 Å)", "As": "2 Ag at 2.90 Å (104° apart) and 7 Sr (4 at 3.22, 1 at 3.29 and 2 at 3.35 Å)"}, "lowest_mixture_of_other_formulas": [{"formula": "Sr3As2", "space_group": "Pnma", "share_of_atoms": 0.625, "formation_energy_eV_per_atom": -1.357, "structure_is_by_analogy": true}, {"formula": "SrAg2", "space_group": "Imma", "share_of_atoms": 0.375, "formation_energy_eV_per_atom": -0.263, "structure_is_from": "the Materials Project"}], "energy_above_that_mixture_meV_per_atom": 111}, "structure": {"cell": {"a": 4.568, "b": 4.344, "c": 11.686}, "sites": [["Sr", "2a", 0, 0, 0], ["Sr", "2b", 0.5, 0, 0.2749], ["Ag", "2a", 0, 0, 0.7092], ["As", "2b", 0.5, 0, 0.5569]], "relaxed_in": "r²SCAN+rVV10", "before_relaxation": {"source": "a calculated one from the Alexandria database", "space_group": "Amm2", "cell": {"a": 4.628, "b": 4.401, "c": 11.799}, "sites": [["Sr", "2a", 0, 0, 0], ["Sr", "2b", 0.5, 0, 0.2752], ["Ag", "2a", 0, 0, 0.7096], ["As", "2b", 0.5, 0, 0.5563]]}}, "notes_on_the_results": {"notes": ["The states at the Fermi level are averaged over about 0.1 eV. Its bands overlap so little that this average may be what gives it most of them, so they and the Sommerfeld coefficient are only rough.", "Through its 4 As, Sr1 shares edges with 6 Sr, and corners with 12 Sr (Sr–As–Sr 78 to 156°). Through its 3 As, Sr2 shares edges with 2 Sr, and corners with 14 Sr (Sr–As–Sr 78 to 140°). That count leaves out Ag.", "Another structure of this formula, one built by analogy in space group Fm-3m, lies 10 meV per atom above the crystal.", "No moments survive from a start with parallel spins.", "Any gap is under 0.05 eV, as the valence and conduction bands touch or nearly do.", "Its bands, in r²SCAN+rVV10, touch or overlap only slightly, and that functional can close a real gap."], "on_the_method": {"known_error": "On compounds with a large volume per atom in our tests, it missed measured formation enthalpies by 0.06 eV per atom and volumes by 1.7% on average. Its competing phases and elements may have used any of our builds. Put on one zero, their energies agreed within 0.13 meV per atom in nine of ten, but about one magnetic run in fifty ended in another state."}}, "run_times": {"relaxation_and_ground_state": ["The learned potential PET-MAD, first guess at the structure, which DFT may not use (4 atoms): 8 s on 4 vCPUs (AMD EPYC).", "r²SCAN+rVV10 single point, 5 runs (4 atoms): from 4 s (120 k-points, light settings) to 21 s (320 k-points) on 4 vCPUs, summing to 55 s.", "r²SCAN+rVV10 relaxation (4 atoms, 160 k-points, 6 steps): 14 s on 4 vCPUs (AMD EPYC).", "r²SCAN+rVV10 relaxation (4 atoms, 1,920 k-points, 4 steps): 20 s on 16 vCPUs (AMD EPYC).", "r²SCAN+rVV10 single point with band energies, 2 runs (4 atoms, 420 k-points): 8 s (bands at 319 k-points) and 13 s (bands at 1,045 k-points) on 16 vCPUs (AMD EPYC).", "r²SCAN+rVV10 single point with band energies, 2 runs (4 atoms, 420 k-points): 11 s (bands at 34 k-points) and 11 s (bands at 15 k-points) on 4 vCPUs.", "Together these used 18 vCPU-minutes."]}}